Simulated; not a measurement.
{"formula": "SrBiCr2O6", "space_group": "P1", "property": "refractive index and optical absorption", "method": {"name": "r²SCAN+U by independent particles, moved to HSE06's gap, without excitons, local fields, phonons or spin–orbit coupling", "program": "dft", "known_error": "We have no test on magnets, and in our tests on 54 other crystals with direct gaps over 1.2 eV, it missed the refractive index measured below the gap by 3% on average."}, "notes": ["HSE06 can hold up moments and open a false gap in a compound that is really a metal, as many with one d electron or a mixed valence are.", "The onsets share the error of HSE06's gap. In our tests on 44 magnetic insulators of 3d metals, HSE06 missed the measured gap, mostly an edge of absorption, by 0.7 eV on average, and was usually too wide.", "The remaining notes are on the crystal's structure and ground state.", "In our tests on oxides, the gap in r²SCAN with a U missed measured ones by 0.5 eV on average, and was about as often too wide as too narrow.", "r²SCAN+U can choose the wrong magnetic order, or give one to a crystal that really has none.", "With a U, an order of the d orbitals can distort a crystal far more than it really does."], "caution": "Some of these results are doubtful; see the notes after them.", "structure": {"cell": {"a": 5.424, "b": 5.447, "c": 5.48, "alpha": 119.68, "beta": 119.13, "gamma": 90.44}, "sites": [["Sr", "1a", 0, 0, 0], ["Bi", "1a", 0.5302, 0.4714, 0.9632], ["Cr", "1a", 0.2438, 0.7559, 0.5099], ["Cr", "1a", 0.7504, 0.2566, 0.502], ["O", "1a", 0.0343, 0.5126, 0.567], ["O", "1a", 0.4506, 0.0344, 0.4892], ["O", "1a", 0.5037, 0.0704, 0.0135], ["O", "1a", 0.5326, 0.5421, 0.5657], ["O", "1a", 0.933, 0.9634, 0.4599], ["O", "1a", 0.9643, 0.4667, 0.0115]], "relaxed_in": "r²SCAN+U (U = 1 eV on Cr)", "starting_structure": "a calculated one from the Alexandria database"}, "values": {"refractive_index_at_long_wavelengths": 2.64, "electronic_permittivity": 6.95, "refractive_index_at_589_nm": 2.73, "refractive_index_at_589_nm_by_polarisation": {"at 48° from a": 2.69, "at 42° from a": 2.68, "at 23° from b": 3.05}, "birefringence_at_long_wavelengths": 0.488, "birefringence_at_589_nm": 0.367, "abbe_number": null, "onset_of_direct_absorption_at_1_per_μm_eV": 1.8, "onset_above_band_gap_eV": 0.13, "onset_of_direct_absorption_at_10_per_μm_eV": 1.85, "direct_absorption_at_589_nm_per_μm": 35, "efficiency_of_an_ideal_solar_cell_0.5_μm_thick_by_direct_absorption_percent": 24.4}, "ground_state": {"method": "r²SCAN+U", "program": "dft", "energy_above_hull_meV_per_atom": 40, "magnetic_order": "antiferromagnetic", "kind_of_order_is_decided_in_this_method": false}, "notes_on_the_results": {"notes": ["Every transition is moved up by 1.30 eV, which makes the least direct gap 1.80 eV, as in HSE06. The band gap in HSE06 is 1.68 eV, and without phonons nothing is absorbed between the two.", "The transition across r²SCAN+U's least direct gap is weak: its Kane energy 2|p|²/m is 0.01 eV, as a mean over polarisations. No transition at that point up to 3.0 eV higher has a mean Kane energy of 1 eV. But absorption is strong just above that gap, so the transition across the least direct gap doesn't describe the edge.", "The polarisations' onsets lie close together: their spread, from where one reaches 1 per μm to where all do, is 0.01 eV.", "Up to 9 eV, the mean ε₂, smoothed by 0.1 eV, has peaks of 8.7 at 2.1 eV, 2.4 at 3.9 eV and 7.5 at 6.6 eV.", "Light of 589 nm lies above the direct gap, so the index there is the real part of a complex one, which we haven't tested and which can change fast with the wavelength. The mean index doesn't rise from 656 nm to 486, where it is 3.85 and 1.90, so it has no Abbe number.", "Sunlight (AM1.5G) offers 23.2 mA/cm² above the band gap of 1.68 eV, of which a film 500 nm thick on a mirror, with no reflection at its front, absorbs 19.3 by direct transitions. With only the radiative loss of a perfect absorber with that gap, a film's efficiency would be 24.4%. That is as uncertain as the absorption near the edge.", "The shift exceeds the gap that it corrects, so the strength of the absorption near the edge is uncertain. Where that absorption is strong, the index is uncertain too, even at long wavelengths. In a magnet one shift for all transitions is crude, and those within an ion's own shell, which colour many such crystals, are missing. If p, d or f levels of Bi form a band edge, spin–orbit coupling mixes them, which can brighten a weak or forbidden transition, though not one that parity forbids.", "The remaining notes are on the crystal's structure and ground state.", "The crystal's relaxation began in space group R3 with 10 atoms in the primitive cell, and didn't keep that symmetry.", "Against the structure on which the magnetic orders were first compared, the lowest one's relaxation strains the crystal by up to 1.5% and shifts atoms by up to 0.13 Å."]}, "run_times": {"this_property": ["HSE06 single point with band energies (20 atoms, 32 k-points, bands at 4 k-points, spin-polarised): 2.6 min on 16 vCPUs (Intel Xeon).", "r²SCAN+U single point with independent-particle optics (20 atoms, 168 k-points, 84-point k-mesh for the optics, 173 bands, k·p interpolation between the k-points, spin-polarised): 5.3 min on 16 vCPUs (Intel Xeon).", "r²SCAN+U single point with independent-particle optics (20 atoms, 168 k-points, 1 k-point for the optics, 56 empty bands, spin-polarised): 2.9 min on 16 vCPUs (Intel Xeon).", "Together these used 2.9 vCPU-hours."]}}